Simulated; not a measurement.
{"formula": "SrZnPuO5", "space_group": "C2/c", "property": "refractive index and optical absorption", "method": {"name": "r²SCAN by independent particles, moved to HSE06's gap, without excitons, local fields, phonons or spin–orbit coupling", "program": "dft", "known_error": "We have no test on magnets, and in our tests on 54 other crystals with direct gaps over 1.2 eV, it missed the refractive index measured below the gap by 3% on average."}, "notes": ["Spin–orbit coupling, which is left out, splits a partly filled f shell, and may change the gap and this spectrum markedly.", "The onsets share the error of HSE06's gap. We have no test on such magnets, and in our tests on four magnetic dioxides of actinides HSE06 missed the measured gap by 0.3 eV on average.", "The remaining notes are on the crystal's structure and ground state.", "A partly filled 5f shell has several states in r²SCAN, and a calculation can end in one that is up to 0.1 eV per atom above the lowest, with another gap and another ranking of the magnetic orders.", "r²SCAN puts the filled 5f levels of plutonium too high and the empty ones too low, so the real gap may be much wider than r²SCAN's, as it was by 1.5 to 2 eV in our tests of three dioxides.", "With spin–orbit coupling a gap in r²SCAN is usually too narrow, so it needn't be nearer the real one than the gap without.", "r²SCAN can choose the wrong magnetic order, or give one to a crystal that really has none."], "caution": "Some of these results are doubtful; see the notes after them.", "structure": {"cell": {"a": 7.112, "b": 9.565, "c": 7.973, "beta": 116.01}, "sites": [["Sr", "4e", 0, 0.3257, 0.25], ["Zn", "4e", 0, 0.6943, 0.25], ["Pu", "4a", 0, 0, 0], ["O", "4e", 0, 0.0694, 0.25], ["O", "8f", 0.0985, 0.2041, 0.5956], ["O", "8f", 0.2014, 0.4505, 0.9037]], "relaxed_in": "r²SCAN", "starting_structure": "a calculated one from the Alexandria database"}, "values": {"refractive_index_at_long_wavelengths": 2.1, "electronic_permittivity": 4.43, "refractive_index_at_589_nm": 2.25, "refractive_index_at_589_nm_by_polarisation": {"at 6° from b": 2.15, "nearly perpendicular to the bc plane": 2.21, "at 5° from c": 2.39}, "birefringence_at_long_wavelengths": 0.067, "birefringence_at_589_nm": 0.242, "abbe_number": null, "onset_of_direct_absorption_at_1_per_μm_eV": 2.51, "onset_above_band_gap_eV": 0.01, "onset_of_direct_absorption_at_10_per_μm_eV": 2.61, "direct_absorption_at_589_nm_per_μm": 0, "efficiency_of_an_ideal_solar_cell_0.5_μm_thick_by_direct_absorption_percent": 10.0}, "ground_state": {"method": "r²SCAN", "program": "dft", "energy_above_hull_meV_per_atom": 79, "magnetic_order": "antiferromagnetic"}, "notes_on_the_results": {"notes": ["Every transition is moved up by 1.59 eV, which makes the least direct gap 2.50 eV, as in HSE06. That is also its band gap.", "The transition across r²SCAN's least direct gap is forbidden or nearly so: its Kane energy 2|p|²/m is under 0.01 eV. No transition at that point up to 3.0 eV higher has a mean Kane energy of 1 eV.", "Some polarisation reaches 1 per μm at 2.50 eV, but from 2.92 to 3.11 eV none does, and only at 3.44 eV do they all. The first polarisation lies at 14° from c and the last at 41° from a, 87° apart. In between, the strongest absorption falls back to 0.00 per μm, at 2.99 eV.", "Up to 9 eV, the mean ε₂, smoothed by 0.1 eV, has peaks of 2.3 at 2.7 eV and 4.7 at 6.0 eV.", "The mean index rises by 0.4382 from 656 to 486 nm, for an Abbe number of 2.9, which doesn't count, since the crystal absorbs at or near those wavelengths.", "Sunlight (AM1.5G) offers 6.3 mA/cm² above the band gap of 2.50 eV, of which a film 500 nm thick on a mirror, with no reflection at its front, absorbs 4.9. With only the radiative loss of a perfect absorber with that gap, a film's efficiency would be 10.0%. That is as uncertain as the absorption near the edge.", "The shift exceeds the gap that it corrects, so the strength of the absorption near the edge is uncertain. Where that absorption is strong, the index is uncertain too, even at long wavelengths. In a magnet one shift for all transitions is crude, and those within an ion's own shell, which colour many such crystals, are missing. With Pu, spin–orbit coupling could lower the edge by anything from almost nothing to about 1.2 eV, and no value from this spectrum is corrected for that. If p, d or f levels of Pu form a band edge, spin–orbit coupling mixes them, which can brighten a weak or forbidden transition, though not one that parity forbids, and can shrink the spread between polarisations. r²SCAN misplaces the f levels of Pu, so the transitions from or to them are unreliable.", "A weaker band lies below the main absorption, and the onset at 1 per μm may be either's.", "The remaining notes are on the crystal's structure and ground state.", "The ground state's moments on plutonium are the spins alone, without the orbital moments that spin–orbit coupling brings. The real moments on plutonium, and their order, may be quite different, or they may vanish.", "The ground state's band edges weren't searched for again with spin–orbit coupling, so its gap with that may be too wide."]}, "run_times": {"this_property": ["HSE06 single point with band energies, 2 runs (32 atoms, 18 k-points, bands at 7 k-points, spin-polarised): 27 to 29 min each on 16 vCPUs (Intel Xeon).", "PBEsol+U single point, 2 runs (32 atoms, 6 k-points, spin-polarised): 48 to 71 s each on 4 vCPUs (Intel Xeon).", "PBEsol+U search for the lowest filling of the orbitals (32 atoms, 6 k-points, spin-polarised, light settings): 2.8 min on 4 vCPUs (Intel Xeon).", "r²SCAN single point with independent-particle optics, 2 runs (32 atoms, 96 k-points, spin-polarised): 9.0 min (1 k-point for the optics, 110 empty bands) and 79 min (170 empty bands, k·p interpolation between the k-points) on 16 vCPUs (Intel Xeon).", "Together these used 39 vCPU-hours."]}}